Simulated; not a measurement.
{"formula": "Zr4NSe5", "space_group": "C2/m", "property": "relaxed structure and formation energy", "method": {"name": "r²SCAN", "program": "dft", "known_error": "On compounds other than oxides and halides in our tests, it missed measured formation enthalpies by 0.06 eV per atom and volumes by 1.6% on average. Its competing phases and elements may have used any of our builds. Put on one zero, their energies agreed within 0.13 meV per atom in nine of ten, but about one magnetic run in fifty ended in another state."}, "notes": ["A learned potential took the relaxation's first steps, and DFT finished it. No distortion of lower symmetry was looked for, except any that an order of spins or orbitals brings, so the crystal may be unstable against one.", "The hull is built from a list of measured and predicted phases of these elements, in the same method. Most of those were relaxed by a learned potential and then loosely by DFT, which in a few left the potential's cell as it was.", "In our tests the cohesive energies of 22 transition metals missed by 0.4 eV per atom on average, and a compound carries its elements' errors in proportion.", "The states at the Fermi level are averaged over about 0.1 eV.", "A label such as Zr1 counts that element's sites, in the structure's order.", "The formation energy is relative to ω-Zr (lower in r²SCAN than its usual form), N₂ molecules and trigonal Se.", "Our list of phases has no other structure of this formula, so none was compared."], "structure": {"cell": {"a": 16.234, "b": 3.621, "c": 7.388, "beta": 102.62}, "sites": [["Zr", "4i", 0.1437, 0, 0.0717], ["Zr", "4i", 0.499, 0, 0.2177], ["N", "2a", 0, 0, 0], ["Se", "2c", 0, 0, 0.5], ["Se", "4i", 0.3295, 0, 0.1782], ["Se", "4i", 0.3352, 0, 0.6619]], "relaxed_in": "r²SCAN", "before_relaxation": {"source": "a calculated one from the Alexandria database", "space_group": "C2/m", "cell": {"a": 16.276, "b": 3.615, "c": 7.443, "beta": 102.28}, "sites": [["Zr", "4i", 0.144, 0, 0.069], ["Zr", "4i", 0.4988, 0, 0.2158], ["N", "2a", 0, 0, 0], ["Se", "2c", 0, 0, 0.5], ["Se", "4i", 0.3289, 0, 0.1829], ["Se", "4i", 0.3351, 0, 0.6628]]}}, "values": {"formation_energy_eV_per_atom": -1.567, "energy_above_hull_meV_per_atom": 98, "cohesive_energy_eV_per_atom": 5.59, "band_gap_eV": 0.0, "states_at_fermi_level_per_eV_per_atom": 0.31, "unenhanced_sommerfeld_coefficient_mJ_per_K2_per_mol_of_atoms": 0.73, "density_g_per_cm3": 6.06, "volume_Å3_per_atom": 21.19, "magnetic_order": "none", "dimensions_of_bonding": 3, "is_polar": false, "nearest_neighbours_Å": {"Zr–N": 2.28, "Zr–Se": 2.64}, "neighbours": {"Zr1": "1 N at 2.28 Å, 5 Se (2 at 2.64, 2 at 2.69 and 1 at 2.95 Å) and 4 Zr (2 at 3.32 and 2 at 3.33 Å) [ZrNSe₅ octahedron, uneven bonds, angles 81 to 99°]", "Zr2": "2 N at 2.42 Å, 4 Se (1 at 2.64, 1 at 2.70 and 2 at 2.76 Å) and 5 Zr (1 at 3.22, 2 at 3.32 and 2 at 3.33 Å) [ZrN₂Se₄ octahedron, angles 82 to 97°]", "N": "6 Zr (2 at 2.28 and 4 at 2.42 Å)", "Se1": "4 Zr at 2.76 Å", "Se2": "4 Zr (2 at 2.69, 1 at 2.70 and 1 at 2.95 Å)", "Se3": "3 Zr at 2.64 Å"}, "lowest_mixture_of_other_formulas": [{"formula": "Zr2Se3", "space_group": "Cc", "share_of_atoms": 0.75, "formation_energy_eV_per_atom": -1.59, "structure_is_by_analogy": true}, {"formula": "Zr2N2Se", "space_group": "P6_3/mmc", "share_of_atoms": 0.25, "formation_energy_eV_per_atom": -1.892, "structure_is_from": "the Materials Project"}], "energy_above_that_mixture_meV_per_atom": 98}, "notes_on_the_results": {"notes": ["Through its 1 N and 5 Se, Zr1 shares edges with 8 Zr, and corners with 2 Zr (Zr–N/Se–Zr 171 to 180°). Through its 2 N and 4 Se, Zr2 shares edges with 8 Zr, and corners with 5 Zr (Zr–N/Se–Zr 171 to 180°).", "No lower state came from starting with parallel spins."]}, "run_times": {"relaxation_and_ground_state": ["The learned potential PET-MAD, first guess at the structure, which DFT may not use (10 atoms): 9 s on 4 vCPUs (AMD EPYC).", "r²SCAN single point, 2 runs (10 atoms): 14 s (160 k-points, light settings) and 19 s (60 k-points, spin-polarised) on 4 vCPUs (AMD EPYC).", "r²SCAN single point, 3 runs (10 atoms): from 9 s (160 k-points, spin-polarised, light settings) to 13 s (450 k-points) on 16 vCPUs (AMD EPYC), summing to 31 s.", "r²SCAN relaxation (10 atoms, 200 k-points, 6 steps): 14 s on 16 vCPUs (AMD EPYC).", "r²SCAN single point with band energies (10 atoms, 240 k-points, bands at 282 k-points): 15 s on 16 vCPUs (AMD EPYC).", "Together these used 19 vCPU-minutes."]}}